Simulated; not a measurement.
{"formula": "Ca2Pd2As", "space_group": "Immm", "property": "plasma frequency and Fermi velocity", "method": {"name": "r²SCAN", "program": "The DFT code and BoltzTraP2 26.3.1", "known_error": "In our tests on 28 metals, its plasma frequencies missed the measured ones by 13% in the median and were mostly too high, most of all in the magnets Fe and FeSn, at 1.7 and 2.6 times the measured."}, "notes": ["BoltzTraP2 interpolated the bands from 908 irreducible k-points. The sums over the Fermi surface are at 300 K, without spin–orbit coupling. The plasma frequency is Drude's, unscreened. All electrons are taken to have one mean free path λ, which isn't calculated. Correlations that make electrons heavier are left out."], "values": {"plasma_frequency_eV": 3.69, "rms_fermi_velocity_1e5_m_per_s": 6.98, "resistivity_times_mean_free_path_1e-16_ohm_m2": 27.0, "lowest_plasma_frequency_eV": 0.41, "highest_plasma_frequency_eV": 6.01, "resistivity_times_mean_free_path_along_best_axis_1e-16_ohm_m2": 10.8, "resistivity_times_mean_free_path_along_worst_axis_1e-16_ohm_m2": null}, "structure": {"cell": {"a": 4.402, "b": 5.537, "c": 8.557}, "sites": [["Ca", "4i", 0, 0, 0.3042], ["Pd", "4g", 0, 0.2542, 0], ["As", "2b", 0, 0.5, 0.5]], "relaxed_in": "r²SCAN", "starting_structure": "a calculated one from the Alexandria database"}, "ground_state": {"method": "r²SCAN", "program": "dft", "energy_above_hull_meV_per_atom": 80, "magnetic_order": "none"}, "notes_on_the_results": {"notes": ["The plasma frequency is 6.01 eV along a, 2.11 along b and 0.41 along c, with a root mean square of 3.69. On their own k-mesh, these sums have 0.22 states per eV and atom at the Fermi level.", "The resistivity times λ is 10.8 × 10⁻¹⁶ Ω m² along a, 57.6 along b and 1200 along c, with a harmonic mean of 27.0. A product of over 999 isn't given as a value, since it is only rough, and the k-mesh's noise can make it far too low."]}, "run_times": {"this_property": ["r²SCAN single point with band energies, 4 runs (5 atoms, 480 k-points): from 17 s (bands at 130 k-points) to 25 s (bands at 313 k-points) on 4 vCPUs (AMD EPYC), summing to 83 s.", "r²SCAN single point with band energies (5 atoms, 480 k-points, bands at 908 k-points): 19 s on 16 vCPUs (AMD EPYC).", "BoltzTraP2, band interpolation and Boltzmann transport, 3 runs (5 atoms): from 5 s (2 bands, 130 irreducible k-points) to 9 s (3 bands, 908 irreducible k-points) on 4 vCPUs (AMD EPYC), summing to 21 s.", "Together these used 12 vCPU-minutes."]}}